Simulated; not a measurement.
{"formula": "Na3Mg2F7", "space_group": "I4/mmm", "property": "band gap", "method": {"name": "HSE06, without phonons or spin–orbit coupling, but for the values that name the coupling", "program": "dft"}, "notes": ["Coordinates of k are in the reciprocal axes of the conventional cell."], "structure": {"cell": {"a": 3.869, "c": 19.412}, "sites": [["Na", "2a", 0, 0, 0], ["Na", "4e", 0, 0, 0.1867], ["Mg", "4e", 0, 0, 0.3989], ["F", "2b", 0, 0, 0.5], ["F", "4e", 0, 0, 0.2988], ["F", "8g", 0, 0.5, 0.0992]], "relaxed_in": "r²SCAN", "starting_structure": "a calculated one from the Alexandria database"}, "values": {"band_gap_eV": 8.21, "gap_type": "indirect", "valence_top_at": "zone-boundary point k = (0.5, 0.5, 0)", "conduction_bottom_at": "Γ", "least_direct_gap_eV": 8.38, "least_direct_gap_at": "Γ", "band_gap_with_spin_orbit_eV": 8.21}, "ground_state": {"method": "r²SCAN", "program": "dft", "energy_above_hull_meV_per_atom": 54, "band_gap_eV": 6.92, "magnetic_order": "none"}, "notes_on_the_results": {"notes": ["Spin–orbit coupling doesn't change the gap in r²SCAN on this structure, and so is taken not to change HSE06's."], "on_the_method": {"known_error": "In our tests on 19 halides to which it gave over 6 eV, HSE06 was 2 eV narrower than the measured gap on average."}}, "run_times": {"this_property": ["HSE06 single point with band energies (12 atoms, 49 k-points, bands at 4 k-points): 25 s on 16 vCPUs (Intel Xeon).", "r²SCAN+SOC single point with band energies (12 atoms, 72 k-points, with a search for the band edges over many further k-points): 6 s on 16 vCPUs (Intel Xeon).", "Together these used 8.3 vCPU-minutes.", "Of these, the runs added for a study of the band edges with spin–orbit coupling (methods run: r²SCAN+SOC) used 96 vCPU-seconds.", "A calculation may also rest on runs that weren't added for it."]}}